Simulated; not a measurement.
{"formula": "SrBiO2Br", "space_group": "Cmcm", "property": "point defect", "of": {"defect": "Se on Br's site"}, "method": {"name": "HSE06 supercell at one k-point, with the atoms held where r²SCAN left them after a search in PBEsol, and corrected for its size", "program": "VASP 6.6.1, with our DFT code for the band gap and the permittivities, and pydefect 0.10.1 for the correction"}, "notes": ["Charges from +1 to −1 were calculated, in a supercell of 60 atoms whose images lie 11.3 Å apart. There, at one mean-value k-point, away from Γ, VASP relaxed ten defect structures with PBEsol, and then, with r²SCAN, the best at each charge that the defect held. A relaxation stops, often at its first step in the second functional, once it is predicted to gain under 4 meV more in the first or 8 meV in the second, and that gain is counted. One that runs out of steps may have up to 50 meV left. The size correction (after Kumagai and Oba) uses a static permittivity of 9.1 to 16.6 by axis.", "Only the nearest neighbours are listed, so longer bonds may be left out.", "In such a compound of Bi, HSE06's gap may be too wide as well as too narrow, and the levels' depths err with it.", "The remaining notes are on the crystal's structure and ground state.", "With spin–orbit coupling a gap in r²SCAN is usually too narrow, so it needn't be nearer the real one than the gap without."], "values": {"host_band_gap_eV": 4.25, "stable_charges": [1, 0, -1], "transition_levels": [{"charges": "+1/0", "above_valence_band_eV": 0.58, "below_conduction_band_eV": 3.68}, {"charges": "0/-1", "above_valence_band_eV": 1.17, "below_conduction_band_eV": 3.08}]}, "structure": {"cell": {"a": 5.8, "b": 12.925, "c": 5.674}, "sites": [["Sr", "4c", 0, 0.1029, 0.25], ["Bi", "4c", 0, 0.4217, 0.25], ["O", "8e", 0.268, 0, 0], ["Br", "4c", 0, 0.7555, 0.25]], "relaxed_in": "r²SCAN", "starting_structure": "a measured one from the Crystallography Open Database"}, "ground_state": {"method": "r²SCAN", "program": "our DFT code", "energy_above_hull_meV_per_atom": 0, "magnetic_order": "none"}, "notes_on_the_results": {"notes": ["VASP then ran HSE06 on three of the defect's structures and on the perfect cell, with the atoms held. Those are the states that were stable in r²SCAN or might become so, and the hybrid hasn't tested any other charge. The valence-band top is the perfect cell's highest level, moved by r²SCAN's step from its k-point to the true top, and the gap of 4.3 eV is HSE06's by our DFT code. These values leave out spin–orbit coupling, which narrows the ground state's gap by 0.23 eV.", "As the Fermi level rises through the gap, the defect's charge goes from +1 to 0, then −1. (+1/0) lies 0.58 eV above the valence-band top and 3.68 eV below the conduction-band bottom. (0/−1) lies 1.17 eV above the valence-band top and 3.08 eV below the conduction-band bottom.", "Counting from the valence-band top, the study from r²SCAN's energies, in the same gap, has (+1/0) at 0.53 eV; (0/−1) at 1.17 eV.", "At a charge of −1, it has 4 Sr at 3.29 to 3.42 Å, 4 Bi at 3.51 to 3.60 Å, 8 O at 3.80 to 3.87 Å and 4 Br at 4.14 Å, where Br had 4 Sr at 3.38 to 3.51 Å, 4 Bi at 3.61 to 3.65 Å, 8 O at 3.80 to 3.84 Å and 4 Br at 4.06 Å. At a charge of 0, with one unpaired electron and 64% of the atoms' spin on one Se, it has 4 Bi at 3.17 to 3.76 Å, 4 Sr at 3.28 to 3.89 Å, 6 O at 3.59 to 3.90 Å and 2 Br at 3.92 Å, where Br had 4 Sr at 3.38 to 3.51 Å, 4 Bi at 3.61 to 3.65 Å, 8 O at 3.80 to 3.84 Å and 4 Br at 4.06 Å (of which 2 O are now 4.09 Å away and 2 Br are now 4.27 to 4.30 Å away), and lies 0.4 Å off the site. At a charge of +1, it has 1 Bi at 2.66 Å, 3 Sr at 3.20 to 3.33 Å, 6 O at 3.35 to 3.99 Å and 2 Br at 3.70 Å, where Br had 4 Sr at 3.38 to 3.51 Å, 4 Bi at 3.61 to 3.65 Å, 8 O at 3.80 to 3.84 Å and 4 Br at 4.06 Å (of which 1 Sr is now 4.50 Å away, 3 Bi are now 3.98 to 4.14 Å away, 2 O are now 4.53 Å away and 2 Br are now 4.69 Å away), and lies 1.0 Å off the site.", "The remaining notes are on the crystal's structure and ground state.", "Without spin–orbit coupling, a wide gap in r²SCAN of an oxide of Bi is typically within about 10% of the measured edge of absorption."], "on_the_method": {"known_error": "Only two deep acceptors' levels were checked, which were 0.06 and 0.13 eV deeper than measured."}}, "run_times": {"this_property": ["Our DFT code, r²SCAN single point (10 atoms, 48 k-points): 7 s on 4 vCPUs (AMD EPYC).", "Our DFT code, HSE06 single point with band energies (10 atoms, 36 k-points, bands at 2 k-points): 43 s on 16 vCPUs (Intel Xeon).", "Our DFT code, r²SCAN single point with band energies (10 atoms, 90 k-points, bands at 4 k-points): 9 s on 4 vCPUs (Intel Xeon).", "Our DFT code, r²SCAN DFPT Γ-point phonons, permittivity and Born charges with their ground state (10 atoms, 48 k-points, further k-points of its own for the field's response): 22 s on 16 vCPUs (AMD EPYC).", "pydefect, finite-size charge corrections, 11 runs: 2 to 3 s each on 4 vCPUs (AMD EPYC), summing to 24 s.", "Its runs, timed or not, include those on the perfect crystal, and the semilocal search for the defect's structures."]}}